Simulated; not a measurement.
{"formula": "NaYbP2S6", "space_group": "P-1", "property": "a calculation that gave no result", "of": "the band gap in LAK, TASK, mTASK or HLE17, semilocal stand-ins for a hybrid", "method": {"name": "a meta-GGA made for gaps, starting from the crystal as relaxed in r²SCAN", "program": "VASP 6.6.1", "settings": {"functional": "mTASK"}, "in_general": "Each meta-GGA is self-consistent on the ground state's structure and magnetic order, without spin–orbit coupling. Against measured gaps, our mean signed errors for s–p semiconductors and for insulators over 4.5 eV were: TASK +0.1 and −0.5 eV, mTASK +0.4 and +0.5, LAK −0.2 and −2.4, HLE17 −0.3 and −1.7, and r²SCAN −0.6 and −2.5. All were low for oxides with empty d shells, and TASK averaged −0.7 in oxides and fluorides. VASP gives the levels, and our own scripts find the band edges. Any check in GPAW calls Libxc through a wrapper of our own for LAK and HLE17, and makes some of its PAW files afresh."}, "notes": ["Its times may leave out other runs that it had begun."], "structure": {"cell": {"a": 6.935, "b": 7.127, "c": 9.165, "alpha": 86.99, "beta": 87.95, "gamma": 88.47}, "sites": [["Na", "2i", 0.0333, 0.1053, 0.2174], ["Yb", "2i", 0.4785, 0.6182, 0.2474], ["P", "2i", 0.1501, 0.5366, 0.5281], ["P", "2i", 0.4343, 0.8907, 0.9355], ["S", "2i", 0.1497, 0.533, 0.7482], ["S", "2i", 0.2062, 0.7958, 0.0605], ["S", "2i", 0.2012, 0.7886, 0.427], ["S", "2i", 0.33, 0.3355, 0.4476], ["S", "2i", 0.3572, 0.3161, 0.0636], ["S", "2i", 0.3686, 0.0192, 0.7426]], "relaxed_in": "r²SCAN", "starting_structure": "a measured one from the Crystallography Open Database"}, "notes_on_the_results": {"notes": ["It was stopped before it finished."]}, "run_times": {"this_calculation": ["VASP, mTASK ground state and band-edge search, including its r²SCAN start, unfinished (20 atoms, 60 k-points, spin-polarised): 6.0 h on 16 vCPUs (AMD EPYC)."]}}